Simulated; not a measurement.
{"formula": "Y2Ir5GaB2", "space_group": "P4/mbm", "property": "optical response and colour of a metal", "method": {"name": "r²SCAN", "program": "dft", "known_error": "In our tests on 21 metals, its reflectance near 633 nm missed the measured one by 4 percentage points in the median, but by 19 to 28 in copper, TiN and AuAl₂, and in an earlier test by 38 in VN."}, "notes": ["The spectrum is that of independent particles, without local fields or spin–orbit coupling. The free electrons' damping isn't calculated, but taken as 0.1 eV. The transitions between bands are smeared by 0.1 eV, and their lifetimes, which would smooth peaks and dips, are left out.", "A reflectance is a flat surface's at normal incidence, and the colour is that of its mirror reflection in daylight. They and ε are means over polarisations. The film is free-standing and has that mean ε, and the sunlight is AM1.5G. The sphere is far smaller than the wavelength, and a value for a range is a mean over photon energy.", "The lowest plasmon is taken as the first energy at which ε₁ rises through zero with an ε₂ under 2, or under 5 if that zero is sharp. The strongest peak of energy loss can lie far higher. Over 8 eV ε₁ often grazes zero, so the plasmon can be many eV wide, and another zero could have counted. Its energy hasn't been tested against measurement."], "structure": {"cell": {"a": 9.552, "c": 3.141}, "sites": [["Y", "4g", 0.1771, 0.6771, 0], ["Ir", "2c", 0, 0.5, 0.5], ["Ir", "8j", 0.0684, 0.2195, 0.5], ["Ga", "2a", 0, 0, 0], ["B", "4g", 0.3781, 0.8781, 0]], "relaxed_in": "r²SCAN", "starting_structure": "a calculated one from the Alexandria database"}, "values": {"unscreened_plasma_energy_of_free_electrons_eV": 2.21, "least_unscreened_plasma_energy_over_polarisations_eV": 1.81, "polarisation_of_plasmon_and_onset": "along c", "lowest_plasmon_eV": 19.62, "interband_onset_eV": null, "reflectance_percent": {"450 nm": 50, "550 nm": 49, "633 nm": 50, "650 nm": 50}, "permittivity_at_633_nm": {"ε1": 10, "ε2": 22}, "interband_ε2": {"0.5 eV": 41, "0.75 eV": 22, "1 eV": 21, "1.25 eV": 22, "1.5 eV": 21, "2 eV": 22, "3 eV": 14, "5 eV": 11}, "colour_CIELAB": {"L*": 76, "a*": 0, "b*": 0, "C*": 0}, "sunlight_absorbed_by_an_opaque_piece_percent": 49, "daylight_through_a_10_nm_film_percent": 21, "width_of_hyperbolic_range_eV": 0.0, "absorption_of_a_small_sphere_in_water_um2_per_um3": {"400 to 700 nm": 11, "700 to 1350 nm": 4.7}, "mean_interband_ε2_from_800_to_2500_nm": 23}, "ground_state": {"method": "r²SCAN", "program": "dft", "energy_above_hull_meV_per_atom": 15, "magnetic_order": "none"}, "notes_on_the_results": {"notes": ["The free electrons' plasma energy is 2.21 eV (1.8 across c and 2.9 along c). The plasmon is given for light polarised along c, where the crystal conducts best. That polarisation's ε₁ first rises through zero at 1.16 eV, but with an ε₂ of 11 that is too damped to count as a plasmon. The lowest zero that is sharp, or has little loss, is the plasmon at 19.62 eV.", "For light polarised along c, the ε₂ of the transitions between bands is already over 1 at 0.3 eV, the lowest energy that is looked at, so no onset is given. A clear window, in which it stays under 1 just above the plasmon, is looked for only where the plasmon lies under 5 eV.", "At 633 nm, depending on the polarisation, it reflects 52% across c and 46% along c, a contrast of 7 points by the unrounded values.", "The absorption of a small sphere of it in water has no strong, clear peak between 0.5 and 5 eV, but rises to 35 μm² per μm³ by 5 eV. The sphere's plasmon needs ε₁ near −3.5 and a small ε₂.", "From 0.3 eV, the lowest energy that is looked at, to 1.16 eV, ε₁ is negative for one polarisation and positive for another, and that is the widest of several such stretches. But to count as hyperbolic it has to be larger in size than ε₂ in both, and no such range is 0.05 eV wide. Within that stretch it comes nearest at 0.84 eV, where ε is 24 + 20i across c and −21 + 22i along c."]}, "run_times": {"this_property": ["r²SCAN single point with independent-particle optics (20 atoms, 224 k-points, 112-point k-mesh for the optics, 285 bands, k·p interpolation between the k-points): 3.0 min on 4 vCPUs (AMD EPYC)."]}}